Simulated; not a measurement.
{"formula": "ScMnSi", "space_group": "P-62m", "property": "surface energy and work function", "of": {"face": "(1 1 -2 0)", "terminations": ["2 Mn, with 3 Si at 0.80 Å beneath it as cut", "Mn, with 2 Sc at 0.18 Å beneath it as cut"]}, "method": {"name": "r²SCAN on a slab", "program": "dft", "known_error": "In our r²SCAN tests on four faces of Fe and Ni, work functions were 0.25 to 1.0 eV too low, and Fe's mean surface energy matched measurement; other magnets' are untested."}, "notes": ["The slab was started in the crystal's magnetic order, and no other was tried at the face.", "The surface stress is rough: in our test on one face of a metal, it went from 0.8 to 1.9 N/m with the mesh and the thickness.", "The moments are sizes, for each element's outermost atoms, however deep those lie. Each is within a sphere whose radius is about 0.4 of its atom's shortest bond, so a change in that bond at the face changes the value by that alone.", "The cut breaks 22.3 Sc–Mn (2.96 to 3.12 Å), 11.2 Sc–Si (2.78 to 2.80 Å), 8.9 Mn–Si (2.55 to 2.60 Å) and 8.9 Sc–Sc (3.40 to 3.42 Å) bonds per nm², for the two new faces together.", "The slab's two sides differ, so its energy and stress are their means, and any pair of numbers is in the order of the terminations.", "The slab is bare and stoichiometric. A learned potential (PET-OMat) chose its cut and starting positions, from which r²SCAN relaxed it, with its middle held. A reconstruction may have been missed, and no other thickness was tried.", "The remaining notes are on the crystal's structure and ground state.", "A real form can lie above another if it is made at high pressure or temperature. DFT can also misrank two forms, as r²SCAN puts rutile above anatase, and hcp Co above bcc.", "r²SCAN can give a metal moments that are too large, or that the real one lacks, and can choose the wrong order.", "r²SCAN's large moments on Mn made several metals' volumes over 5% too large in our tests."], "caution": "The crystal's structure or ground state is in some doubt; see the notes after the results.", "structure": {"cell": {"a": 6.592, "c": 3.935}, "sites": [["Sc", "3f", 0.4218, 0, 0], ["Mn", "3g", 0.7607, 0, 0.5], ["Si", "1a", 0, 0, 0], ["Si", "2d", "1/3", "2/3", 0.5]], "relaxed_in": "r²SCAN", "starting_structure": "a calculated one from the Materials Project", "slab": {"atoms": 36, "thickness_A": 13.2, "surface_cell": {"a": 3.94, "b": 11.39, "gamma": 90.0}}}, "values": {"mean_surface_energy_J_per_m2": 1.71, "work_function_eV": [3.83, 3.16], "mean_tensile_surface_stress_averaged_over_directions_N_per_m": 0.3, "outer_atoms_move_out_from_slab_middle_A": [{"Mn": -0.08}, {"Mn": -0.04}], "moment_within_spheres_of_topmost_atoms_μB": [{"Mn": 3.88}, {"Mn": 3.98}], "their_moment_within_spheres_in_the_crystal_μB": [{"Mn": 3.34}, {"Mn": 3.35}]}, "ground_state": {"method": "r²SCAN", "program": "dft", "energy_above_hull_meV_per_atom": 8, "magnetic_order": "antiferromagnetic"}, "notes_on_the_results": {"notes": ["The remaining notes are on the crystal's structure and ground state.", "The crystal lies 8 meV per atom above another structure of this formula, one built by analogy with a form of ScFeSi, in space group Pnma.", "A non-collinear magnetic order, of which none was calculated, is likely to be lower.", "In its magnetic order, a distortion strains the crystal by up to 0.3% and shifts atoms by up to 0.02 Å, which is averaged out in the structure that is given."]}, "run_times": {"this_property": ["The learned potential PET-OMat, first guess at the structure, which DFT may not use (18 atoms): 10 s on 4 vCPUs (Intel Xeon).", "The learned potential PET-OMat, screening and relaxations of candidate slabs, 5 runs: from 26 s (at most 96 atoms, 1 face) to 3.8 min (at most 96 atoms, 9 faces) on 16 vCPUs (AMD EPYC), summing to 9.0 min.", "r²SCAN relaxation in a fixed cell, 3 runs (spin-polarised, cell with vacuum): from 82 s (18 atoms, 60 k-points, 5 steps) to 4.4 min (36 atoms, 40 k-points, 6 steps) on 16 vCPUs (AMD EPYC), summing to 9.7 min.", "r²SCAN single point, 6 runs (spin-polarised): from 59 s (18 atoms, 126 k-points, cell with vacuum) to 3.7 min (54 atoms, 45 k-points, cell with vacuum) on 16 vCPUs (AMD EPYC), summing to 12 min.", "Together these used 8.2 vCPU-hours.", "These runs were for 3 cuts of its faces together."]}}